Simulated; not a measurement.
{"formula": "SrCaHf2O6", "space_group": "Imm2", "property": "dielectric response", "method": {"name": "r²SCAN perturbation theory, at 0 K", "program": "dft"}, "notes": ["The indices and the reflectance, at normal incidence, hold well below the gap and above the vibrations, and the polarisability is by Clausius and Mossotti's relation. A single permittivity is a mean over directions, and the single index and the reflectance follow from the mean electronic permittivity. The principal indices are listed lowest first, and the birefringence is their spread.", "Tensors have x along a and y in the plane of a and b, and a Born tensor is that of the atom at its site's listed position, with a row for each direction of the field. An element's sites are numbered in the structure's order.", "The listed frequencies are harmonic, at Γ and transverse, with each degenerate set given once. Stability away from Γ wasn't calculated.", "The values leave out spin–orbit coupling.", "The remaining notes are on the crystal's structure and ground state.", "The gap in r²SCAN is typically 20 to 30% too narrow, by our tests."], "caution": "Some of these results are doubtful; see the notes after them.", "structure": {"cell": {"a": 5.761, "b": 8.043, "c": 5.729}, "sites": [["Sr", "2a", 0, 0, 0], ["Ca", "2b", 0, 0.5, 0.0335], ["Hf", "4d", 0, 0.2501, 0.5109], ["O", "2a", 0, 0, 0.4262], ["O", "2b", 0, 0.5, 0.618], ["O", "8e", 0.2414, 0.303, 0.2502]], "relaxed_in": "r²SCAN", "starting_structure": "a calculated one, made by putting other elements into a structure from the Materials Project or the Crystallography Open Database and relaxing it with the learned potential PET-OMat"}, "values": {"static_permittivity": null, "electronic_permittivity": 4.08, "ionic_permittivity": null, "refractive_index": 2.02, "principal_refractive_indices": [2.015, 2.018, 2.025], "birefringence": 0.01, "reflectance_below_the_gap": 0.114, "electronic_polarisability_Å3_per_formula_unit": 16.0, "static_permittivity_tensor": null, "electronic_permittivity_tensor": [[4.06, 0, 0], [0, 4.07, 0], [0, 0, 4.1]], "born_charges_e": [{"site": "Sr", "mean": 2.48, "tensor": [[2.44, 0, 0], [0, 2.33, 0], [0, 0, 2.66]]}, {"site": "Ca", "mean": 2.46, "tensor": [[2.48, 0, 0], [0, 2.38, 0], [0, 0, 2.51]]}, {"site": "Hf", "mean": 5.56, "tensor": [[5.46, 0, 0], [0, 5.65, 0.29], [0, -0.57, 5.56]]}, {"site": "O1", "mean": -2.71, "tensor": [[-1.66, 0, 0], [0, -4.39, 0], [0, 0, -2.08]]}, {"site": "O2", "mean": -2.65, "tensor": [[-1.73, 0, 0], [0, -4.17, 0], [0, 0, -2.05]]}, {"site": "O3", "mean": -2.67, "tensor": [[-3.11, 0.01, 1.26], [-0.01, -1.86, 0.03], [1.2, -0.02, -3.04]]}], "infrared_active_frequencies_cm-1": [39, 112, 141, 165, 176, 186, 194, 199, 205, 214, 231, 261, 264, 305, 338, 402, 410, 443, 512, 530, 566, 588, 816], "permittivity_that_each_adds": null, "other_optical_frequencies_cm-1": [105, 212, 261, 599], "highest_polar_longitudinal_frequency_cm-1": 817}, "ground_state": {"method": "r²SCAN", "program": "dft", "energy_above_hull_meV_per_atom": 20, "magnetic_order": "none"}, "notes_on_the_results": {"notes": ["The static permittivity is too unsure to count as a result. It rests on a polar vibration so soft, at 39 cm⁻¹, that a small error in the forces would change it by more than a fifth. As calculated, the static permittivity would be 145 along a, 28.0 along b and 20.6 along c, with a mean of 64.5. The polar vibrations' mean frequency, weighted by what each adds and taken over inverse squares, is only roughly 47 cm⁻¹.", "The lowest optical vibration's kinetic energy is 56% O and 43% Ca, and the highest one's 100% O."], "on_the_method": {"known_error": "In our tests against measurements, in r²SCAN, electronic permittivities under 5, in transition metals' compounds, were typically 10% off (4 crystals)."}}, "run_times": {"this_property": ["r²SCAN DFPT Γ-point phonons, permittivity and Born charges with their ground state (10 atoms, 4×4×4 k-mesh, further k-points of its own for the field's response): 30 s on 16 vCPUs (AMD EPYC)."]}}